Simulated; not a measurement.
{"formula": "PbAl2O4", "space_group": "Ama2", "property": "surface energy and band edges", "of": {"face": "(1 0 0)", "termination": "half a plane of PbO, with AlO at 1.65 Å beneath it as cut"}, "method": {"name": "r²SCAN on a slab, with HSE06 for the band edges that are marked so", "program": "dft", "known_error": "In our tests on ten faces, ionisation energies were on average 0.4 eV off in HSE06 and 0.8 in r²SCAN, and up to 1.1 and 1.7 too low (MgO), and seven faces' affinities 0.3 and 0.4 eV off on average, and up to 0.9 and 1.2; the surface energy is untested."}, "notes": ["The cut parts groups that share a corner in the crystal, and leaves the bridging O on only one of them. Such a face may bond again in a way that wasn't found, and lie much lower.", "The band edges are the crystal's own, and leave out the face's states in the gap.", "The cut leaves half of one plane on each side, and a face that ends in a whole plane can have very different values.", "The slab is bare and stoichiometric. A learned potential (PET-OMat) chose its cut and starting positions, from which r²SCAN relaxed it, with its middle held. A reconstruction may have been missed.", "The remaining notes are on the crystal's structure and ground state.", "The gap in r²SCAN is typically 20 to 30% too narrow, by our tests.", "With spin–orbit coupling a gap in r²SCAN is usually too narrow, so it needn't be nearer the real one than the gap without."], "values": {"surface_energy_J_per_m2": 1.07, "ionisation_energy_eV": 7.09, "electron_affinity_eV": 2.61, "ionisation_energy_hse06_eV": 7.61, "electron_affinity_hse06_eV": 2.34, "gap_at_face_eV": 3.8, "filled_surface_states_above_valence_top_eV": 0.68, "tensile_surface_stress_averaged_over_directions_N_per_m": -0.2, "outer_atoms_move_out_from_slab_middle_A": {"Pb": -0.19, "O": 0.01}}, "structure": {"cell": {"a": 8.467, "b": 9.252, "c": 5.084}, "sites": [["Pb", "4b", 0.25, 0.0299, 0], ["Al", "8c", 0.0542, 0.1718, 0.4687], ["O", "4a", 0, 0, 0.3588], ["O", "4b", 0.25, 0.1856, 0.3501], ["O", "8c", 0.0555, 0.1911, 0.8126]], "relaxed_in": "r²SCAN", "starting_structure": "a measured one from the Crystallography Open Database", "slab": {"atoms": 84, "thickness_A": 25.4, "surface_cell": {"a": 5.08, "b": 9.25, "gamma": 90.0}}}, "ground_state": {"method": "r²SCAN", "program": "dft", "energy_above_hull_meV_per_atom": 6, "magnetic_order": "none"}, "notes_on_the_results": {"notes": ["The cut breaks 4.3 Al–O (1.77 Å) and 4.3 Pb–O (2.42 Å) bonds per nm², besides 4.3 Pb–O (2.81 Å) contacts, for the two new faces together.", "The values leave out spin–orbit coupling, which takes the crystal's gap from 4.48 to 4.23 eV, and can move both band edges.", "Another cut of this face gives 1.04 J/m², as the mean of its two sides."]}, "run_times": {"this_property": ["The learned potential PET-OMat, first guess at the structure, which DFT may not use (14 atoms): 14 s on 4 vCPUs (AMD EPYC).", "The learned potential PET-OMat, screening and relaxations of candidate slabs, 4 runs (at most 128 atoms): from 3.0 min (1 face) to 11 min (13 faces) on 16 vCPUs (AMD EPYC), summing to 22 min.", "r²SCAN single point, 23 runs: from 8 s (28 atoms, 16 k-points, cell with vacuum) to 3.2 min (70 atoms, 66 k-points, cell with vacuum) on 16 vCPUs, summing to 17 min.", "r²SCAN single point, 11 runs: from 6 s (14 atoms, 48 k-points) to 38 s (28 atoms, 36 k-points) on 4 vCPUs, summing to 4.8 min.", "r²SCAN relaxation in a fixed cell (28 atoms, 16 k-points, cell with vacuum, 5 steps): 4 s on one H100 GPU.", "r²SCAN relaxation in a fixed cell, 11 runs (cell with vacuum): from 18 s (56 atoms, 8 k-points, 7 steps) to 97 s (140 atoms, 4 k-points, 7 steps) on 16 vCPUs, summing to 8.1 min.", "r²SCAN single point with band energies, 6 runs (cell with vacuum): from 42 s (42 atoms, 16 k-points, bands at 38 k-points) to 2.8 min (140 atoms, 8 k-points, bands at 13 k-points) on 16 vCPUs (AMD EPYC), summing to 9.8 min.", "r²SCAN single point with band energies, 2 runs (14 atoms, bands at 1 k-point): 7 s (32 k-points) and 8 s (48 k-points) on 4 vCPUs (AMD EPYC).", "HSE06 single point with band energies (14 atoms, 32 k-points, bands at 2 k-points): 18 s on 16 vCPUs (AMD EPYC).", "HSE06 single point, 6 runs (cell with vacuum): from 33 s (28 atoms, 9 k-points) to 2.5 min (84 atoms, 3 k-points) on 16 vCPUs (AMD EPYC), summing to 8.1 min.", "Together these used 18 vCPU-hours and 4 s of an H100.", "These runs were for 8 cuts of its faces together."]}}